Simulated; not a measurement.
{"formula": "FeGa2(PO4)3", "space_group": "C2", "property": "surface energy and band edges", "of": {"face": "(1 1 2)", "terminations": ["O, with O at 0.70 Å beneath it as cut", "O, with O at 0.75 Å beneath it as cut"]}, "method": {"name": "r²SCAN+U (U = 2.5 eV on Fe) on a slab", "program": "dft"}, "notes": ["The cut isn't flat, but goes round some atoms.", "The cut breaks 4.3 Ga–O (1.82 to 1.83 Å) and 1.4 Fe–O (1.88 Å) bonds per nm², for the two new faces together.", "The slab's two sides differ, so its energy and stress are their means, and any pair of numbers is in the order of the terminations.", "With a U, the d or f electrons at a face may have several states, and no other was sought.", "The slab is bare and stoichiometric. A learned potential (PET-OMat) chose its cut.", "The remaining notes are on the crystal's structure and ground state.", "In our tests on oxides, the gap in r²SCAN with a U missed measured ones by 0.5 eV on average, and was about as often too wide as too narrow.", "r²SCAN+U can choose the wrong magnetic order, or give one to a crystal that really has none."], "caution": "Some of these results are doubtful; see the notes after them.", "values": {"mean_surface_energy_J_per_m2": null, "ionisation_energy_eV": null, "electron_affinity_eV": null}, "structure": {"cell": {"a": 8.647, "b": 4.902, "c": 11.158, "beta": 90.45}, "sites": [["Fe", "2a", 0, -0.0052, 0], ["Ga", "4c", 0.2304, 0.3174, 0.6643], ["P", "2b", 0, 0.0014, 0.5], ["P", "4c", 0.2273, 0.3177, 0.1705], ["O", "4c", 0.0491, 0.1829, 0.6058], ["O", "4c", 0.0701, 0.2051, 0.13], ["O", "4c", 0.1328, 0.816, 0.4596], ["O", "4c", 0.1599, 0.7906, 0.9345], ["O", "4c", 0.2081, 0.6635, 0.7203], ["O", "4c", 0.2055, 0.6178, 0.2061]], "relaxed_in": "r²SCAN+U (U = 2.5 eV on Fe)", "starting_structure": "a calculated one from the Materials Project", "slab": {"atoms": 216, "thickness_A": 20.3, "surface_cell": {"a": 9.94, "b": 14.07, "gamma": 90.9}}}, "ground_state": {"method": "r²SCAN+U", "program": "dft", "energy_above_hull_meV_per_atom": 6, "magnetic_order": "antiferromagnetic"}, "notes_on_the_results": {"notes": ["As cut, the slab has an electric field inside, from a polar cut or from charge that passes between its sides, and it wasn't relaxed. Another termination of this face needn't have one. Such a field tilts a slab's levels, and makes its energy depend on its thickness. So its figures are unreliable, and none is given as a value."], "on_the_method": {"known_error": "None applies, since it gives no value."}}, "run_times": {"this_property": ["The learned potential PET-OMat, first guess at the structure, which DFT may not use (36 atoms): 10 s on 4 vCPUs (AMD EPYC).", "The learned potential PET-OMat, screening and relaxations of candidate slabs, 10 runs: from 9 s (at most 96 atoms) to 13 min (at most 200 atoms, 10 faces) on 16 vCPUs, summing to 38 min.", "r²SCAN+U single point, 16 runs (spin-polarised): from 20 s (36 atoms, 30 k-points) to 9.2 min (216 atoms, 6 k-points, cell with vacuum) on 16 vCPUs (AMD EPYC), summing to 46 min.", "r²SCAN+U single point, 2 runs (spin-polarised, cell with vacuum): 15 min (288 atoms, 21 k-points) and 31 min (216 atoms, 24 k-points) on 32 vCPUs.", "r²SCAN+U relaxation in a fixed cell, 5 runs (spin-polarised, cell with vacuum): from 2.8 min (108 atoms, 4 k-points, 9 steps) to 9.1 min (108 atoms, 4 k-points, 23 steps) on 16 vCPUs (AMD EPYC), summing to 26 min.", "r²SCAN+U single point with band energies, 3 runs (spin-polarised): from 12 s (36 atoms, 15 k-points, bands at 1 k-point) to 10 min (180 atoms, 6 k-points, bands at 13 k-points, cell with vacuum) on 16 vCPUs (AMD EPYC), summing to 20 min.", "HSE06 single point with band energies (36 atoms, 15 k-points, bands at 4 k-points, spin-polarised): 94 s on 16 vCPUs (AMD EPYC).", "HSE06 single point, 2 runs (108 atoms, spin-polarised, cell with vacuum): 12 min (3 k-points) and 17 min (4 k-points) on 16 vCPUs (AMD EPYC).", "Together these used 67 vCPU-hours.", "These runs were for 5 cuts of its faces together."]}}